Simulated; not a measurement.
{"formula": "Sr2Pd4BiSb3", "space_group": "P-4m2", "property": "optical response and colour of a metal", "method": {"name": "r²SCAN", "program": "dft", "known_error": "In our tests on 21 metals, its reflectance near 633 nm missed the measured one by 4 percentage points in the median, but by 19 to 28 in copper, TiN and AuAl₂, and in an earlier test by 38 in VN."}, "notes": ["The spectrum is that of independent particles, without local fields or spin–orbit coupling. The free electrons' damping isn't calculated, but taken as 0.1 eV. The transitions between bands are smeared by 0.1 eV, and their lifetimes, which would smooth peaks and dips, are left out.", "A reflectance is a flat surface's at normal incidence, and the colour is that of its mirror reflection in daylight. They and ε are means over polarisations. The film is free-standing and has that mean ε, and the sunlight is AM1.5G. The sphere is far smaller than the wavelength, and a value for a range is a mean over photon energy. The dip is the lowest clear local minimum from 390 to 750 nm, and its place is only rough.", "The lowest plasmon is taken as the first energy at which ε₁ rises through zero with an ε₂ under 2, or under 5 if that zero is sharp. The strongest peak of energy loss can lie far higher. Over 8 eV ε₁ often grazes zero, so the plasmon can be many eV wide, and another zero could have counted. Its energy hasn't been tested against measurement."], "values": {"unscreened_plasma_energy_of_free_electrons_eV": 3.82, "least_unscreened_plasma_energy_over_polarisations_eV": 2.55, "polarisation_of_plasmon_and_onset": "across c", "lowest_plasmon_eV": 12.46, "interband_onset_eV": null, "reflectance_percent": {"450 nm": 23, "550 nm": 50, "633 nm": 64, "650 nm": 66}, "permittivity_at_633_nm": {"ε1": -7.3, "ε2": 7.2}, "dip_in_reflectance": {"wavelength_nm": 460, "reflectance_percent": 22}, "interband_ε2": {"0.5 eV": 112, "0.75 eV": 43, "1 eV": 27, "1.25 eV": 25, "1.5 eV": 15, "2 eV": 6.6, "3 eV": 7.0, "5 eV": 7.4}, "plasmonic_quality_−ε1/ε2_at_633_nm": 1.0, "colour_CIELAB": {"L*": 76, "a*": 6, "b*": 33, "C*": 33}, "sunlight_absorbed_by_an_opaque_piece_percent": 39, "daylight_through_a_10_nm_film_percent": 57, "width_of_hyperbolic_range_eV": 0.0, "absorption_of_a_small_sphere_in_water_um2_per_um3": {"400 to 700 nm": 30, "700 to 1350 nm": 5.9}, "mean_interband_ε2_from_800_to_2500_nm": 37}, "structure": {"cell": {"a": 4.692, "c": 10.875}, "sites": [["Sr", "2g", 0, 0.5, 0.2363], ["Pd", "1a", 0, 0, 0], ["Pd", "1b", 0.5, 0.5, 0], ["Pd", "2g", 0, 0.5, 0.6351], ["Bi", "1c", 0.5, 0.5, 0.5], ["Sb", "1d", 0, 0, 0.5], ["Sb", "2g", 0, 0.5, 0.8765]], "relaxed_in": "r²SCAN", "starting_structure": "a calculated one from the Alexandria database"}, "ground_state": {"method": "r²SCAN", "program": "dft", "energy_above_hull_meV_per_atom": 0, "magnetic_order": "none"}, "notes_on_the_results": {"notes": ["The free electrons' plasma energy is 3.82 eV (4.3 across c and 2.5 along c). The plasmon is given for light polarised across c, where the crystal conducts best. That polarisation's ε₁ first rises through zero at 2.49 eV, but with an ε₂ of 4.4 that is too damped to count as a plasmon. With such a loss a zero counts only if its width is under a fifth of its energy, and this one's width is 0.66 eV. The lowest zero that is sharp, or has little loss, is the plasmon at 12.46 eV. By axis, the lowest plasmons are: none under 8 eV (a zero at 2.49 eV is too damped) across c and 2.55 eV (a zero at 0.18 eV is too damped) along c.", "Up to 8 eV, the mean ε₂ of the transitions between bands has a local peak of 8.9 at 3.8 eV. For light polarised across c, the ε₂ of the transitions between bands is already over 1 at 0.3 eV, the lowest energy that is looked at, so no onset is given. A clear window, in which it stays under 1 just above the plasmon, is looked for only where the plasmon lies under 5 eV.", "At 633 nm, depending on the polarisation, it reflects 67% across c and 60% along c, a contrast of 7 points.", "Between 0.5 and 5 eV, a small sphere of it in water absorbs with its most prominent peak at 2.32 eV, where its cross-section for each volume is 51 μm² per μm³ and ε is −2.6 + 4.6i for the polarisation that absorbs most. The sphere's plasmon needs ε₁ near −3.5 and a small ε₂.", "From 6.30 eV to 7.19 eV, ε₁ is negative for one polarisation and positive for another, and that is the widest of several such stretches. But to count as hyperbolic it has to be larger in size than ε₂ in both, and no such range is 0.05 eV wide. Within that stretch it comes nearest at 7.09 eV, where ε is −0.72 + 5.0i across c and 0.93 + 6.1i along c."]}, "run_times": {"this_property": ["r²SCAN single point with independent-particle optics (10 atoms, 256 k-points, 128-point k-mesh for the optics, 175 bands, k·p interpolation between the k-points): 2.4 min on 4 vCPUs (AMD EPYC)."]}}